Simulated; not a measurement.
{"material": "amorphous SiO₂/largely crystalline HfO₂ with an oxide layer of 75% Sm and 25% Rb", "family": "dipole layers between amorphous silica and largely crystalline hafnia", "design": {"dopant": "Rb", "codopant": "Sm", "share": 75}, "added_cations_1e14_per_cm2": {"Rb": 1.81, "Sm": 5.44}, "method": "Learned potentials made this structure. NEP89 quenched the two films, and PET-MAD relaxed them, and then, with every mass set to 25 u, melted the middle of the stack at 5000 K, held it at 3200 K for 4.5 ps, cooled it to 1400 K in 9 ps and then to 100 K, and relaxed it. r²SCAN in our DFT code at 500 eV (PAW, Γ point, dipole correction) then relaxed it for up to 12 steps, towards 0.12 eV/Å. Atoms tagged 0 stayed where the potentials put them, and those tagged 2 moved as one body. The undoped stacks' and crystalline oxides' values were calculated beforehand in our DFT code, with the same PAW files. A threshold shift is the vacuum step of a blank, which is the same stack with a layer of HfO₂, less this stack's. The learned potential is poor for open 4f shells, so it melted Y in place of Sm, and only the DFT relaxation tells the two apart. There Sm is trivalent, with its 4f electrons held in the core, so their levels are left out of the gap.", "check_against_measurements": {"summary": "This method missed its check against measured shifts twice. At first, against the stack with no layer, only three of La, Al, Y, Mg and Sc had the right sign, where four were asked. The blank was brought in after that, and Ti, Ta, Sr and three lanthanides were tried, the last with Y standing in for them in the melt. Differences between layers were then 0.32 V off (root mean square), where 0.25 was allowed and predicting no change gives 0.44. Against the blank, ten of the 11 shifts were too negative, and two of the three measured as positive weren't reproduced. The most negative shift was about twice the largest reported for it, and for the four new elements with negative measured shifts, differences were no better than predicting none. So the check supports a large change's direction, and not its size. Most measured doses are unknown, and two values are inferred from abstracts. The other elements, and the gap, thickness and energy, are unchecked.", "properties": {"threshold shift": {"bar": "missed, with differences between layers 0.32 V off, where 0.25 was allowed and predicting no change gives 0.44, and two of three measured positive shifts not reproduced", "least_change_taken_as_resolved": "0.75 V"}}}, "limits": "There is no silicon channel, gate metal or fixed charge, and the layer was put at the interface by hand. The potentials have no explicit long-range electrostatics. PET-MAD's energies favour large dipoles more than r²SCAN's do, so it probably exaggerates differences between layers. The slab's free faces can set its gap. The melt's height is fixed by an assumed volume for each oxide, which the added thickness mostly repeats.", "caution": "Some of these results are doubtful; see the notes after them.", "zero_of_the_shifts": "The blank only adds HfO₂ to HfO₂, which should shift nothing, yet its vacuum step lies 0.26 ± 0.05 V from that of the stack with no layer, for an unknown cause. So the zero of these shifts is unsure by about that much, and those from the blank were mostly more negative than the measured ones.", "cells": 126, "threshold_shift_V": {"mean": -0.799, "standard_error": 0.088}, "added_thickness_angstrom": {"mean": 2.823, "standard_error": 0.026}, "slab_gap_r2SCAN_plus_HSE06_opening_eV": {"mean": 4.779, "standard_error": 0.065}, "energy_per_cation_from_crystalline_oxide_eV": {"mean": -0.586, "standard_error": 0.033}, "single_cells_shifts_V": [-0.41, -0.71, -0.3, -3.04, -1.89, 0.74, -0.67, -1.61, -0.96, -0.21, -1.13, -2.47, 0.87, -1.63, -1.05, -1.55, -1.03, 0.11, -1.26, -0.78, -1.33, 0.03, -0.79, -0.11, -1.22, -3.37, -0.44, -0.77, -0.57, -1.51, -0.53, -1.28, -0.23, 0.14, -0.7, -2.14, 0.19, -0.04, -0.7, 0.03, -0.58, -2.05, 1.45, -2.55, 0.57, 0.51, 0.89, -1.87, 0.29, -2.52, 0.02, -1.05, -0.59, -0.85, 0.11, -0.69, -0.15, -1.3, -0.91, -0.12, -0.75, -0.86, -0.0, -1.63, 0.38, -1.29, -1.45, -1.1, 0.44, -1.32, 2.19, -0.8, -1.67, -0.65, -1.79, -0.05, -3.12, -2.92, -1.85, -0.12, -0.7, -0.73, -0.49, -0.65, -1.74, -2.12, 0.68, -1.27, -1.06, -1.4, -1.03, -0.85, -0.99, -0.35, 0.77, -1.44, -1.6, -3.22, -1.97, 1.08, -0.15, 0.38, 0.11, -2.03, 0.12, -1.21, 0.36, -1.78, -0.51, -1.81, 0.14, 0.58, -0.24, -0.97, -0.95, -1.11, -0.31, -1.22, -0.61, -1.26, -0.44, -1.28, -1.39, -1.7, 0.71, -0.94], "report": "Means over 126 cells, each ± its standard error. Learned potentials melted, quenched and relaxed them, and r²SCAN relaxed their middles further.\nLeft out: 1 because the gap was under 0.2 eV; 1 because an atom of the melt reached an outer face.\nThreshold shift from the blank: −0.80 ± 0.09 V. Single cells scatter by 0.99 V, with quartiles of −1.37, −0.79 and −0.12 V.\nThat is a dipole of −0.29 ± 0.03 D for each added cation, counted positive where the hafnia's side is positive.\nFrom the stack with no layer, the shift would be −0.53 ± 0.09 V. The check against measurements didn't settle which zero is better.\nFormal ionic charges on the same atoms, with no electronic screening, would give −0.70 ± 0.38 V from the blank.\nIn 4 of the cells, HSE06 at fixed atoms moves the shift by −0.03 ± 0.02 V. That isn't included.\nNo measured shift was compared for Rb.\nNo measured shift was compared for Sm.\nRb: effective coordination number 6.3, with Rb–O bonds of 2.99 Å. Of its oxygens, 71% also bind Si and 33% Hf. Its depths have a standard deviation of 2.3 Å.\nSm: effective coordination number 5.3, with Sm–O bonds of 2.32 Å. Of its oxygens, 41% also bind Si and 63% Hf. Its depths have a standard deviation of 2.0 Å.\nAgainst the stack with no layer, Si–O–Si bridges change by −1.4 ± 0.2 a cell, and oxygens on just one Si by +2.9 ± 0.3. Against the blank, whose HfO₂ itself opens about two bridges, they change by +0.6 ± 0.2 and −1.1 ± 0.4.\nCells with an O–O bond: 1.\nThickness added to the stack with no layer: +2.82 ± 0.03 Å. The melt was held 2.84 Å taller, by an assumed 39.2 Å³ for each added cation with its oxygen, so this thickness mostly repeats an input.\nGap of the whole slab: 4.78 ± 0.06 eV, against 5.09 in the blank. It is r²SCAN's mean of 3.78 eV, plus the 1.00 eV that HSE06 adds in 4 of the cells.\nIn r²SCAN the highest filled state lies 95% on O, with 26% in the two unmelted outer layers. In r²SCAN the lowest empty state lies 52% on O, 30% on Hf, 9% on Si, 6% on Sm, with 53% in the two unmelted outer layers. A state's shares are as our DFT code divides it among the atoms, and another division would give other shares.\nEnergy to take in a cation from Rb₂O (space group 225, relaxed in r²SCAN in VASP) and Sm₂O₃ (space group 206, relaxed in r²SCAN in VASP): −0.59 ± 0.03 eV. It includes what the fast quench leaves in the glass.\nThe learned potential is poor for open 4f shells, so it melted Y in place of Sm, and only the DFT relaxation tells the two apart. There Sm is trivalent, with its 4f electrons held in the core, so their levels are left out of the gap.\nr²SCAN's root mean square force on the melted atoms was 0.53 eV/Å before it relaxed them. The largest force left in a cell has a median of 0.11 eV/Å, and is at most 2.18.", "notes_on_the_results": {"known_limit": "Where our DFT code holds a lanthanide's 4f shell in the core, it uses pslibrary's PAW files with an added f projector. That projector was set by agreement with VASP, so a repeat in VASP isn't wholly independent. "}, "run_times": ["melt and quench of 2 cells with the learned potential PET-MAD, 64 runs (162 atoms): 2,104 to 6,999 s each on 4 vCPUs (AMD EPYC, Intel Xeon).", "r²SCAN relaxation in our DFT code, 127 runs (162 atoms): 196 to 1,359 s each on 16 vCPUs (AMD EPYC, Intel Xeon).", "HSE06 single point in our DFT code, 4 runs (162 atoms): 490 to 1,117 s each on 16 vCPUs (AMD EPYC, Intel Xeon)."]}